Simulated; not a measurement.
{"formula": "NbPd12Cu3", "space_group": "P4/mmm", "property": "Bader charges", "method": {"name": "r²SCAN, with Bader's analysis of the density", "program": "our DFT code", "known_error": "In our tests on over 100 crystals, our DFT code's and VASP's mean charges of an element differed by 0.01 e in the median, and by about 0.3 e at most, in perchlorates, where our DFT code's match a calculation with all the electrons."}, "notes": ["Sites are numbered by element in the order of the structure's list, and are given only where an element's atoms differ by 0.05 e or more.", "A Bader charge is not an oxidation state: in a salt it's usually smaller, and in an alloy it also counts how the atoms share the space.", "Our own script averages the atoms' charges, and gives any maximum of the density on a bond between two like atoms of a non-metal or metalloid to those atoms.", "Electrons between the atoms, as in an electride, count as an atom's unless the density has a maximum there."], "values": {"mean_charges_e": {"Nb": 1.57, "Pd": -0.2, "Cu": 0.29}, "charges_of_unlike_sites_e": {"Pd1": -0.44, "Pd2": -0.1, "Pd3": -0.13, "Pd4": -0.3, "Pd5": -0.11}, "mean_basin_volumes_Å3": {"Nb": 12.3, "Pd": 15.4, "Cu": 11.4}}, "structure": {"cell": {"a": 3.886, "c": 15.306}, "sites": [["Nb", "1a", 0, 0, 0], ["Pd", "1c", 0.5, 0.5, 0], ["Pd", "1d", 0.5, 0.5, 0.5], ["Pd", "2h", 0.5, 0.5, 0.2528], ["Pd", "4i", 0, 0.5, 0.1265], ["Pd", "4i", 0, 0.5, 0.3773], ["Cu", "1b", 0, 0, 0.5], ["Cu", "2g", 0, 0, 0.2553]], "relaxed_in": "r²SCAN", "starting_structure": "a calculated one from the Alexandria database"}, "ground_state": {"method": "r²SCAN", "program": "our DFT code", "energy_above_hull_meV_per_atom": 41, "magnetic_order": "none"}, "run_times": {"this_property": ["Our DFT code, r²SCAN single point with Bader charges (16 atoms, 864 k-points): 46 s on 16 vCPUs (Intel Xeon)."]}}